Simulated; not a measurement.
{"material": "amorphous SiO₂/largely crystalline HfO₂ with an oxide layer of 75% Nb and 25% La", "family": "dipole layers between amorphous silica and largely crystalline hafnia", "design": {"dopant": "Nb", "codopant": "La", "share": 25}, "added_cations_1e14_per_cm2": {"La": 1.81, "Nb": 5.44}, "method": "Learned potentials made this structure. NEP89 quenched the two films, and PET-MAD relaxed them, and then, with every mass set to 25 u, melted the middle of the stack at 5000 K, held it at 3200 K for 4.5 ps, cooled it to 1400 K in 9 ps and then to 100 K, and relaxed it. r²SCAN at 500 eV (PAW, Γ point, dipole correction) then relaxed it for up to 12 steps, towards 0.12 eV/Å. Atoms tagged 0 stayed where the potentials put them, and those tagged 2 moved as one body. The undoped stacks' and crystalline oxides' values were calculated beforehand in the DFT code, with the same PAW files. A threshold shift is the vacuum step of a blank, which is the same stack with a layer of HfO₂, less this stack's.", "check_against_measurements": "This method missed its check: for six elements, differences between mean shifts were 0.32 V off, where 0.25 was allowed and predicting no change gives 0.44. That supports a large change's direction, and not its size. The other quantities are unchecked. No measured shift was compared for Nb.", "limits": "There is no silicon channel, gate metal or fixed charge, and the layer was put at the interface by hand. The potentials have no explicit long-range electrostatics. PET-MAD's energies favour large dipoles more than r²SCAN's do, so it probably exaggerates differences between layers. The slab's free faces can set its gap. The melt's height is fixed by an assumed volume for each oxide, which the added thickness mostly repeats.", "note": "This is one small glass. Its step scatters from glass to glass by 0.6 to 1.2 V, depending on the layer, so only the mean of many is a prediction. A state's shares are as the DFT code divides it among the atoms, and another division would give other shares.", "zero_of_the_shifts": "The blank only adds HfO₂ to HfO₂, which should shift nothing, yet its vacuum step lies 0.26 ± 0.05 V from that of the stack with no layer, for an unknown cause. So the zero of these shifts is unsure by about that much, and those from the blank were mostly more negative than the measured ones. This layer's mean shift is negative from the blank and positive from the stack with no layer, so the calculation doesn't show which way it moves a threshold.", "threshold_shift_of_all_cells_V": {"mean": -0.256, "standard_error": 0.071, "cells": 127, "mean_from_the_stack_with_no_layer": 0.009}, "r2SCAN": {"vacuum_step_hafnia_less_silica_eV": -1.436, "slab_gap_eV": 3.302, "highest_filled_state_shares": {"O": 0.95, "Si": 0.03, "Hf": 0.01, "La": 0.01, "Nb": 0.0}, "lowest_empty_state_shares": {"O": 0.35, "Si": 0.0, "Hf": 0.07, "La": 0.06, "Nb": 0.52}, "threshold_shift_V": -0.057, "largest_force_left_eV_per_angstrom": 0.091, "dopants": {"La": {"effective_coordination_number": 5.04, "oxygen_bond_angstrom": 2.392, "share_of_its_oxygens_on_Si": 0.17, "share_of_its_oxygens_on_Hf": 0.83}, "Nb": {"effective_coordination_number": 4.68, "oxygen_bond_angstrom": 1.917, "share_of_its_oxygens_on_Si": 0.11, "share_of_its_oxygens_on_Hf": 0.82}}, "Si_O_Si_bridges": 45, "oxygens_on_one_Si": 6, "O_O_bonds": 0}, "HSE06_on_that_structure": {"vacuum_step_hafnia_less_silica_eV": -1.56, "slab_gap_eV": 4.393}, "structure_from_the_learned_potentials": {"cell_angstrom": [10.5, 10.5, 30.0], "elements": "O Si Si O O Si Si O O Si O O Si O O O O O Si O O O O O O O O O Si O O Si O O O Si Si O O O Si O O O Si O O Si O O Si Si Si O Si O O O O Si O O Si Si Si O Si Si O O O O Hf Hf O Hf Hf O O O Hf Hf O O O O O O O O O O Hf O O O Hf Hf Hf O O O O O O Hf O Hf O O O O O O O O O Hf Hf Hf O O O Hf O O O Hf O O Hf Hf Hf O O Hf O O Hf O O Hf O Hf La O Nb O O Nb O Nb O O O Nb O O O O O O Nb O La O O O O Nb", "tags": "10001011111010010011000010101010111011110000100001011100011010100010011012111211221212221212222112122111222112121122222121111112121121222211112211111111111111111111111111", "positions_angstrom": [[10.047, 0.029, 10.231], [2.773, 7.508, 6.311], [5.548, 6.995, 7.115], [3.584, 1.217, 8.056], [2.973, 0.781, 10.624], [3.217, 6.475, 8.822], [10.378, 4.878, 10.786], [2.731, 2.621, 12.41], [4.909, 9.882, 9.677], [6.245, 9.771, 10.598], [8.238, 2.429, 9.555], [2.497, 7.604, 7.911], [2.638, 0.999, 12.221], [8.548, 8.969, 6.153], [0.393, 4.509, 6.89], [10.087, 8.759, 12.486], [6.854, 7.806, 7.627], [10.115, 5.268, 9.253], [4.136, 0.816, 9.519], [6.549, 8.33, 11.239], [9.142, 8.653, 8.724], [6.147, 5.694, 6.354], [2.276, 0.732, 5.924], [8.913, 0.657, 7.691], [1.287, 4.094, 10.834], [10.33, 0.14, 5.546], [1.134, 0.374, 12.314], [8.212, 4.478, 7.597], [0.345, 9.777, 11.456], [4.796, 1.503, 5.774], [9.185, 3.982, 11.406], [2.027, 4.667, 6.844], [3.041, 6.758, 10.39], [7.463, 10.297, 14.109], [5.252, 1.918, 9.96], [0.05, 9.358, 9.144], [5.348, 3.528, 9.789], [3.502, 0.339, 13.369], [5.982, 10.472, 12.128], [1.908, 7.602, 12.671], [6.69, 4.342, 7.054], [7.545, 0.778, 5.43], [4.416, 7.71, 6.159], [2.776, 3.269, 6.434], [6.851, 1.024, 13.158], [5.593, 3.934, 8.197], [2.401, 5.958, 5.876], [9.656, 5.201, 7.706], [9.346, 6.672, 7.095], [7.792, 1.897, 12.164], [8.824, 0.057, 6.158], [2.746, 3.952, 11.516], [0.296, 7.306, 12.745], [1.015, 8.722, 10.308], [1.202, 10.078, 6.251], [2.55, 5.073, 8.332], [4.798, 6.534, 8.476], [10.404, 6.247, 11.61], [3.933, 4.041, 10.386], [6.364, 1.635, 6.187], [6.582, 3.944, 10.773], [6.475, 1.238, 7.769], [7.937, 3.052, 11.028], [3.366, 1.736, 6.541], [7.773, 1.135, 8.753], [0.888, 9.844, 7.842], [3.096, 6.75, 12.004], [8.456, 7.984, 7.419], [6.737, 3.186, 5.942], [2.995, 5.215, 12.499], [7.43, 10.484, 9.829], [1.851, 8.677, 5.658], [4.736, 2.954, 20.533], [4.563, 2.291, 24.144], [1.39, 4.197, 18.739], [8.443, 3.27, 20.432], [1.412, 3.235, 20.5], [2.812, 1.143, 24.568], [8.894, 8.277, 15.946], [2.884, 7.409, 20.234], [2.81, 10.209, 23.041], [6.316, 10.207, 23.039], [8.61, 4.353, 18.714], [4.563, 3.544, 22.562], [2.577, 6.861, 15.955], [6.315, 8.834, 24.509], [9.813, 8.833, 24.52], [8.074, 8.796, 22.558], [8.336, 1.864, 15.681], [2.811, 6.395, 24.569], [6.494, 10.081, 20.715], [4.563, 0.82, 22.753], [9.81, 4.953, 23.045], [8.062, 6.072, 22.749], [6.314, 1.142, 24.567], [9.882, 7.386, 20.514], [8.216, 10.446, 16.084], [4.562, 7.542, 24.141], [0.664, 7.285, 15.902], [1.055, 8.796, 22.558], [8.065, 3.546, 22.56], [9.847, 4.778, 20.859], [8.345, 1.899, 18.639], [2.944, 2.116, 20.672], [1.062, 0.823, 22.752], [2.81, 4.955, 23.047], [4.562, 6.069, 22.754], [9.974, 0.478, 19.207], [6.023, 4.781, 20.95], [6.314, 3.584, 24.515], [9.888, 9.93, 20.926], [8.065, 0.823, 22.749], [5.358, 5.97, 15.767], [0.933, 9.452, 18.825], [1.062, 3.544, 22.565], [2.809, 8.835, 24.509], [6.313, 6.394, 24.568], [8.065, 2.29, 24.143], [6.313, 4.956, 23.044], [4.506, 6.029, 20.152], [4.564, 8.794, 22.558], [0.131, 6.552, 17.747], [5.916, 7.554, 20.368], [1.545, 10.322, 17.056], [4.471, 6.494, 18.107], [4.929, 1.174, 19.119], [10.072, 2.14, 20.54], [8.064, 7.542, 24.14], [10.456, 6.678, 14.182], [9.808, 3.582, 24.519], [7.808, 8.394, 20.409], [1.192, 8.476, 20.563], [1.059, 7.543, 24.142], [2.964, 4.746, 20.97], [9.81, 6.39, 24.57], [9.813, 10.204, 23.043], [9.813, 1.139, 24.57], [1.06, 6.07, 22.754], [8.303, 3.44, 16.816], [8.184, 9.79, 18.945], [1.158, 1.626, 18.51], [4.27, 7.773, 16.384], [2.813, 3.584, 24.52], [1.062, 2.289, 24.147], [4.439, 0.86, 15.33], [2.246, 1.49, 16.188], [4.791, 4.719, 17.074], [5.864, 1.924, 14.0], [1.1, 9.135, 15.614], [7.488, 7.06, 15.813], [4.485, 7.373, 12.567], [9.571, 6.032, 19.159], [8.197, 5.359, 16.132], [4.546, 4.197, 18.982], [2.546, 9.962, 20.98], [1.518, 3.075, 17.212], [4.926, 8.936, 14.725], [6.364, 8.08, 16.838], [6.231, 3.542, 16.945], [8.026, 6.95, 18.899], [6.688, 2.23, 20.521], [7.087, 7.314, 13.92], [5.886, 8.459, 13.118], [3.209, 3.901, 16.51], [4.284, 9.341, 19.831], [6.56, 0.374, 17.174], [9.956, 0.196, 17.091], [10.429, 3.517, 16.482], [3.478, 9.449, 17.283], [6.761, 0.786, 19.081]]}, "structure_after_r2SCAN": {"cell_angstrom": [10.5, 10.5, 30.0], "elements": "O Si Si O O Si Si O O Si O O Si O O O O O Si O O O O O O O O O Si O O Si O O O Si Si O O O Si O O O Si O O Si O O Si Si Si O Si O O O O Si O O Si Si Si O Si Si O O O O Hf Hf O Hf Hf O O O Hf Hf O O O O O O O O O O Hf O O O Hf Hf Hf O O O O O O Hf O Hf O O O O O O O O O Hf Hf Hf O O O Hf O O O Hf O O Hf Hf Hf O O Hf O O Hf O O Hf O Hf La O Nb O O Nb O Nb O O O Nb O O O O O O Nb O La O O O O Nb", "tags": "10001011111010010011000010101010111011110000100001011100011010100010011012111211221212221212222112122111222112121122222121111112121121222211112211111111111111111111111111", "positions_angstrom": [[10.048, 0.068, 10.19], [2.773, 7.508, 6.311], [5.548, 6.995, 7.115], [3.584, 1.217, 8.056], [2.972, 0.814, 10.624], [3.217, 6.475, 8.822], [10.376, 4.926, 10.789], [2.716, 2.676, 12.402], [4.895, 9.907, 9.632], [6.223, 9.79, 10.555], [8.242, 2.448, 9.518], [2.497, 7.604, 7.911], [2.621, 1.058, 12.21], [8.548, 8.969, 6.153], [0.393, 4.509, 6.89], [10.059, 8.833, 12.445], [6.854, 7.806, 7.627], [10.115, 5.268, 9.253], [4.132, 0.846, 9.52], [6.503, 8.356, 11.204], [9.142, 8.653, 8.724], [6.147, 5.694, 6.354], [2.276, 0.732, 5.924], [8.913, 0.657, 7.691], [1.31, 4.203, 10.868], [10.33, 0.14, 5.546], [1.11, 0.445, 12.292], [8.212, 4.478, 7.597], [0.338, 9.843, 11.428], [4.796, 1.503, 5.774], [9.21, 3.991, 11.394], [2.027, 4.667, 6.844], [3.043, 6.772, 10.39], [7.438, 10.422, 14.038], [5.251, 1.944, 9.963], [0.05, 9.358, 9.144], [5.352, 3.554, 9.789], [3.478, 0.404, 13.36], [5.955, 10.532, 12.057], [1.863, 7.616, 12.638], [6.69, 4.342, 7.054], [7.545, 0.778, 5.43], [4.416, 7.71, 6.159], [2.776, 3.269, 6.434], [6.819, 1.108, 13.063], [5.593, 3.934, 8.197], [2.401, 5.958, 5.876], [9.656, 5.201, 7.706], [9.346, 6.672, 7.095], [7.816, 1.922, 12.09], [8.824, 0.057, 6.158], [2.769, 4.018, 11.531], [0.246, 7.37, 12.699], [1.025, 8.761, 10.313], [1.202, 10.078, 6.251], [2.55, 5.073, 8.332], [4.798, 6.534, 8.476], [10.322, 6.311, 11.581], [3.946, 4.078, 10.393], [6.364, 1.635, 6.187], [6.603, 3.984, 10.742], [6.475, 1.238, 7.769], [7.955, 3.093, 10.981], [3.366, 1.736, 6.541], [7.773, 1.135, 8.753], [0.888, 9.844, 7.842], [3.093, 6.796, 12.007], [8.456, 7.984, 7.419], [6.737, 3.186, 5.942], [3.051, 5.264, 12.526], [7.438, 10.482, 9.819], [1.851, 8.677, 5.658], [4.701, 3.159, 20.366], [4.55, 2.492, 23.964], [1.391, 4.424, 18.571], [8.403, 3.499, 20.26], [1.385, 3.418, 20.312], [2.799, 1.344, 24.389], [8.886, 8.507, 15.896], [2.861, 7.605, 20.062], [2.797, 10.41, 22.861], [6.302, 10.408, 22.86], [8.57, 4.595, 18.56], [4.55, 3.745, 22.383], [2.563, 7.012, 15.818], [6.302, 9.035, 24.33], [9.8, 9.034, 24.341], [8.061, 8.997, 22.378], [8.318, 2.069, 15.518], [2.797, 6.596, 24.39], [6.489, 10.294, 20.537], [4.55, 1.02, 22.574], [9.797, 5.154, 22.866], [8.049, 6.273, 22.57], [6.301, 1.343, 24.388], [9.849, 7.584, 20.378], [8.222, 10.666, 15.974], [4.549, 7.743, 23.961], [0.663, 7.468, 15.806], [1.041, 8.997, 22.378], [8.052, 3.747, 22.381], [9.827, 4.991, 20.691], [8.316, 2.141, 18.462], [2.919, 2.317, 20.528], [1.049, 1.024, 22.572], [2.796, 5.156, 22.868], [4.548, 6.27, 22.575], [9.962, 0.709, 19.054], [6.018, 4.981, 20.769], [6.301, 3.785, 24.336], [9.842, 10.125, 20.748], [8.052, 1.024, 22.569], [5.353, 6.179, 15.638], [0.903, 9.682, 18.675], [1.048, 3.746, 22.385], [2.795, 9.036, 24.329], [6.299, 6.595, 24.388], [8.052, 2.49, 23.963], [6.299, 5.157, 22.865], [4.492, 6.227, 19.973], [4.55, 8.995, 22.378], [0.209, 6.812, 17.684], [5.931, 7.759, 20.181], [1.522, 10.515, 16.906], [4.432, 6.684, 17.956], [4.896, 1.384, 18.959], [10.022, 2.357, 20.386], [8.051, 7.743, 23.961], [10.392, 6.783, 14.15], [9.795, 3.783, 24.339], [7.815, 8.622, 20.217], [1.183, 8.67, 20.384], [1.046, 7.744, 23.962], [2.968, 4.93, 20.787], [9.796, 6.591, 24.39], [9.8, 10.405, 22.863], [9.799, 1.34, 24.39], [1.047, 6.271, 22.574], [8.278, 3.64, 16.664], [8.168, 10.034, 18.745], [1.15, 1.88, 18.399], [4.232, 7.968, 16.255], [2.799, 3.785, 24.34], [1.048, 2.49, 23.967], [4.451, 1.084, 15.281], [2.223, 1.687, 16.068], [4.768, 4.916, 16.906], [5.828, 2.056, 13.841], [1.082, 9.313, 15.484], [7.484, 7.287, 15.809], [4.45, 7.468, 12.583], [9.565, 6.246, 19.008], [8.192, 5.575, 16.057], [4.538, 4.386, 18.806], [2.523, 10.152, 20.8], [1.505, 3.294, 17.052], [4.925, 9.12, 14.649], [6.3, 8.292, 16.786], [6.206, 3.729, 16.779], [8.055, 7.211, 18.673], [6.662, 2.437, 20.354], [7.099, 7.48, 13.914], [5.871, 8.561, 13.082], [3.198, 4.08, 16.328], [4.286, 9.536, 19.669], [6.531, 0.606, 17.011], [9.971, 0.462, 16.945], [10.407, 3.735, 16.341], [3.457, 9.646, 17.155], [6.732, 1.014, 18.914]]}, "run_times": ["melt and quench of 2 cells with the learned potential PET-MAD, 64 runs (170 atoms): 2,543 to 5,488 s each on 4 vCPUs (AMD EPYC, Intel Xeon).", "r²SCAN relaxation, 128 runs (170 atoms): 110 to 845 s each on 16 vCPUs (AMD EPYC, Intel Xeon).", "HSE06 single point, 4 runs (170 atoms): 463 to 545 s each on 16 vCPUs (AMD EPYC)."]}